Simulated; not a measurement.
{"material": "Fm-3m LaSb(100) on P6₃/mmc Tm(0001)", "family": "joints between two conductors", "design": {"substrate": "Tm", "film": "LaSb", "fit": 1}, "method": "One abrupt interface between two stoichiometric slabs in vacuum, at 0 K, with the film strained to the substrate. Indices are on the axes of each space group's standard setting. Each crystal was relaxed beforehand in r²SCAN+rVV10 in VASP. The learned potential PET-MAD ranked its faces and endings, and with D3 chose the arrangement, and but for magnetic metals and some other magnets set the film's thinning and inner displacements and each slab's far face, which DFT holds as they are. r²SCAN+rVV10 in our DFT code (PAW, 480 eV, dipole correction) relaxed up to 6 Å on each side of the interface, and the same atoms of each slab alone, for up to three pairs of endings. The values are those of the pair with the highest work of separation less the cost of its two cuts, which is the potential's less what the bare slabs gain in DFT.", "check_against_measurements": {"summary": "The works were compared with published values for 30 pairs. The 6 pairs of solid elements, whose values rest on estimated surface energies, were 0.27 J/m² off (root mean square), but the 24 of a metal on a carbide, nitride or boride, mostly measured as liquid drops and then raised by 28% (the median by which the solid metals' calculated surface energies exceed their liquids' measured surface tensions), were 1.3 J/m² too high on average, and their differences hardly beat predicting none (1.15 against 1.26 J/m²). The work functions of 41 faces, nearly all of elements, were 0.31 eV off, and 0.11 eV too low on average. Works between other compounds, and the distance, are unchecked. About a fifth of the library was added after this comparison: most of its magnets, ordered alloys and semimetals, every crystal of over 24 atoms, and those with Pr, Nd or a noble gas.", "properties": {"work of separation": {"bar": "missed, with an error in a change of 1.18 J/m², against a bar of 0.45 and 1.44 for predicting no change", "least_change_taken_as_resolved": "1.45 J/m²"}, "contact potential": {"bar": "missed, with an error in a change of 0.41 eV, against a bar of 0.30 and 0.82 for predicting no change", "least_change_taken_as_resolved": "0.45 eV"}}}, "known_limit": "Where our DFT code holds a lanthanide's 4f shell in the core, it uses pslibrary's PAW files with an added f projector. That projector was set by agreement with VASP, so a repeat in VASP isn't wholly independent.", "warnings": ["The 4f electrons of Tm are held in the core, as for a trivalent atom, by pslibrary's PAW files with an added f projector that was set by agreement with VASP.", "Nothing tests how far the two crystals would react in time, or whether this interface could be grown. Other faces, endings or oxygen contents can give very different values."], "caution": "Some of these results are doubtful; see the notes after them.", "substrate": {"formula": "Tm", "space_group": "P6_3/mmc", "lattice_lengths_A": [3.548, 3.548, 5.491], "face": "(0001)", "cells_in_the_ending": 1, "outer_planes_before_relaxing": "Tm, Tm at 2.7 Å", "bare_work_function_eV": 3.42}, "film": {"formula": "LaSb", "space_group": "Fm-3m", "lattice_lengths_A": [6.539, 6.539, 6.539], "face": "(100)", "cells_in_the_ending": 1, "outer_planes_before_relaxing": "LaSb, LaSb at 3.3 Å", "on_the_relaxed_bare_face": "each element's outermost atom lies at a depth of 0.0 Å for Sb and 0.1 Å for La", "note": "The lattice lengths are the unstrained crystal's, and the bare levels the strained film's.", "bare_work_function_eV": 3.77}, "fit": "8 cells of LaSb(100) on 15 of Tm(0001), with [010] along [7-5-20], in 163.5 Å² and 139 atoms; the film is strained by −0.3% and −4.1% in the plane and +0.5% along its normal", "values": {"work_of_separation_J_per_m2": 1.73, "shortest_distance_across_A": 3.01, "contact_potential_eV": 0.35}, "standard_errors": {}, "definitions": {"work_of_separation_J_per_m2": "The energy to part the interface into two relaxed slabs, with the film still strained.", "shortest_distance_across_A": "The shortest distance between an atom of the substrate and one of the film.", "contact_potential_eV": "The film's work function less the substrate's, on the bare faces that join."}, "search": ["the learned potential PET-MAD, with D3's dispersion, relaxed 32 placings, and has a work of separation of 1.70 J/m² for this one", "Tm ends, before relaxing and in one cell of its face, in Tm, Tm at 2.7 Å", "LaSb ends, before relaxing and in one cell of its face, in LaSb, LaSb at 3.3 Å", "the potential has no spin, and was given Y in place of Tm"], "other_endings": [], "bonding": "shortest distance across 3.01 Å (Sb–Tm, the film's atom first); contacts within 1.17 times their covalent radii and 0.7 Å of both atoms' shortest: Sb–Tm 12.2 per nm² at 3.01–3.76 Å, La–Tm 6.7 per nm² at 3.39–3.90 Å", "structure": {"cell_A": [[-3.548, 12.29, 0.0], [-12.418, -3.073, 0.0], [0.0, 0.0, 38.4]], "symbols": "Tm Tm Tm Tm Tm Tm Tm Tm Tm Tm Tm Tm Tm Tm Tm Tm Tm Tm Tm Tm Tm Tm Tm Tm Tm Tm Tm Tm Tm Tm Tm Tm Tm Tm Tm Tm Tm Tm Tm Tm Tm Tm Tm Tm Tm Tm Tm Tm Tm Tm Tm Tm Tm Tm Tm Tm Tm Tm Tm Tm Tm Tm Tm Tm Tm Tm Tm Tm Tm Tm Tm Tm Tm Tm Tm La Sb La Sb La Sb La Sb La Sb La Sb La Sb La Sb La Sb La Sb La Sb La Sb La Sb La Sb La Sb La Sb La Sb La Sb La Sb La Sb La Sb La Sb La Sb La Sb La Sb La Sb La Sb La Sb La Sb La Sb La Sb La Sb", "substrate_atoms": 75, "positions_from_the_learned_potential_A": [[-8.87, 1.01, 7.03], [-10.64, 2.05, 9.81], [-8.87, 1.02, 12.71], [-10.67, 2.0, 15.6], [-8.9, 0.86, 18.37], [-10.64, 4.08, 7.03], [-12.42, 5.12, 9.81], [-10.64, 4.1, 12.71], [-12.44, 5.05, 15.6], [-10.76, 3.86, 18.54], [-12.42, 7.16, 7.03], [-14.19, 8.19, 9.81], [-12.42, 7.17, 12.71], [-14.11, 8.15, 15.6], [-12.27, 6.95, 18.47], [-5.32, 1.01, 7.03], [-7.1, 2.05, 9.81], [-5.32, 1.02, 12.71], [-7.11, 2.08, 15.61], [-5.35, 1.2, 18.4], [-7.1, 4.08, 7.03], [-8.87, 5.12, 9.81], [-7.1, 4.1, 12.71], [-8.95, 5.13, 15.65], [-7.35, 4.08, 18.52], [-8.87, 7.16, 7.03], [-10.64, 8.19, 9.81], [-8.87, 7.17, 12.71], [-10.62, 8.19, 15.62], [-8.82, 7.16, 18.59], [-10.64, 10.23, 7.03], [-8.87, -1.03, 9.81], [-10.64, 10.24, 12.71], [-8.8, -1.06, 15.6], [-10.4, 10.25, 18.46], [-1.77, 1.01, 7.03], [-3.55, 2.05, 9.81], [-1.77, 1.02, 12.71], [-3.53, 2.12, 15.66], [-1.72, 1.11, 18.52], [-3.55, 4.08, 7.03], [-5.32, 5.12, 9.81], [-3.55, 4.1, 12.71], [-5.41, 5.17, 15.67], [-3.84, 4.27, 18.56], [-5.32, 7.16, 7.03], [-7.1, 8.19, 9.81], [-5.32, 7.17, 12.71], [-7.13, 8.27, 15.64], [-5.41, 7.41, 18.51], [-7.1, 10.23, 7.03], [-5.32, -1.03, 9.81], [-7.1, 10.24, 12.71], [-5.27, -0.96, 15.6], [-6.96, 10.46, 18.51], [-10.64, -2.06, 7.03], [-12.42, -1.03, 9.81], [-10.64, -2.05, 12.71], [-12.32, -1.09, 15.65], [-10.3, -2.25, 18.53], [-12.42, 1.01, 7.03], [-1.77, 5.12, 9.81], [-12.42, 1.02, 12.71], [-1.82, 5.07, 15.65], [-12.49, 0.91, 18.5], [-14.19, 4.08, 7.03], [-3.55, 8.19, 9.81], [-14.19, 4.1, 12.71], [-3.57, 8.18, 15.6], [-14.32, 4.02, 18.4], [-3.55, 10.23, 7.03], [-5.32, 11.26, 9.81], [-3.55, 10.24, 12.71], [-5.28, 11.31, 15.6], [-3.4, 10.33, 18.36], [-12.14, 1.42, 31.22], [-2.83, 3.72, 31.37], [-2.83, 3.72, 28.06], [-12.15, 1.41, 28.05], [-12.12, 1.47, 24.82], [-2.8, 3.71, 24.82], [-2.67, 3.65, 21.73], [-12.03, 1.62, 21.46], [-13.91, 7.56, 31.22], [-4.6, 9.87, 31.37], [-4.6, 9.86, 28.06], [-13.92, 7.56, 28.05], [-13.96, 7.6, 24.83], [-4.62, 9.83, 24.81], [-4.64, 9.76, 21.71], [-14.02, 7.69, 21.05], [-8.15, -0.89, 31.22], [-11.26, -1.65, 31.37], [-11.25, -1.66, 28.06], [-8.15, -0.89, 28.05], [-8.19, -0.87, 24.83], [-11.29, -1.63, 24.81], [-11.41, -1.55, 21.72], [-8.3, -0.87, 21.06], [-5.93, 2.96, 31.22], [-9.04, 2.19, 31.37], [-9.04, 2.18, 28.06], [-5.94, 2.95, 28.05], [-5.89, 2.94, 24.82], [-9.01, 2.22, 24.82], [-8.93, 2.27, 21.72], [-5.78, 2.94, 21.11], [-9.92, 5.26, 31.22], [-13.03, 4.49, 31.37], [-13.03, 4.48, 28.06], [-9.93, 5.25, 28.05], [-9.91, 5.29, 24.82], [-13.02, 4.54, 24.81], [-13.0, 4.63, 21.71], [-9.85, 5.36, 21.12], [-7.7, 9.1, 31.22], [-10.81, 8.33, 31.37], [-10.81, 8.32, 28.06], [-7.71, 9.09, 28.05], [-7.72, 9.08, 24.82], [-10.84, 8.35, 24.82], [-10.91, 8.38, 21.72], [-7.77, 8.96, 21.13], [-1.94, 0.65, 31.22], [-5.05, -0.12, 31.37], [-5.05, -0.13, 28.06], [-1.95, 0.64, 28.05], [-1.97, 0.61, 24.83], [-5.09, -0.15, 24.81], [-5.14, -0.22, 21.7], [-2.05, 0.48, 21.51], [-3.71, 6.8, 31.22], [-6.82, 6.03, 31.37], [-6.82, 6.02, 28.06], [-3.72, 6.79, 28.05], [-3.68, 6.77, 24.83], [-6.8, 6.02, 24.84], [-6.72, 5.97, 21.76], [-3.64, 6.68, 21.1]], "relaxed_positions_A": [[-8.87, 1.01, 7.03], [-10.64, 2.05, 9.81], [-8.87, 1.02, 12.71], [-10.67, 2.01, 15.46], [-8.97, 0.86, 18.12], [-10.64, 4.08, 7.03], [-12.42, 5.12, 9.81], [-10.64, 4.1, 12.71], [-12.46, 5.06, 15.41], [-10.76, 3.9, 18.25], [-12.42, 7.16, 7.03], [-14.19, 8.19, 9.81], [-12.42, 7.17, 12.71], [-14.13, 8.15, 15.48], [-12.28, 6.97, 18.18], [-5.32, 1.01, 7.03], [-7.1, 2.05, 9.81], [-5.32, 1.02, 12.71], [-7.14, 2.09, 15.46], [-5.39, 1.17, 18.13], [-7.1, 4.08, 7.03], [-8.87, 5.12, 9.81], [-7.1, 4.1, 12.71], [-8.96, 5.14, 15.5], [-7.38, 4.07, 18.26], [-8.87, 7.16, 7.03], [-10.64, 8.19, 9.81], [-8.87, 7.17, 12.71], [-10.63, 8.19, 15.44], [-8.81, 7.15, 18.31], [-10.64, 10.23, 7.03], [-8.87, -1.03, 9.81], [-10.64, 10.24, 12.71], [-8.81, -1.04, 15.48], [-10.41, 10.24, 18.17], [-1.77, 1.01, 7.03], [-3.55, 2.05, 9.81], [-1.77, 1.02, 12.71], [-3.53, 2.12, 15.51], [-1.78, 1.13, 18.25], [-3.55, 4.08, 7.03], [-5.32, 5.12, 9.81], [-3.55, 4.1, 12.71], [-5.43, 5.18, 15.53], [-3.82, 4.26, 18.28], [-5.32, 7.16, 7.03], [-7.1, 8.19, 9.81], [-5.32, 7.17, 12.71], [-7.15, 8.27, 15.5], [-5.42, 7.45, 18.25], [-7.1, 10.23, 7.03], [-5.32, -1.03, 9.81], [-7.1, 10.24, 12.71], [-5.28, -0.95, 15.41], [-6.99, 10.44, 18.24], [-10.64, -2.06, 7.03], [-12.42, -1.03, 9.81], [-10.64, -2.05, 12.71], [-12.32, -1.08, 15.52], [-10.29, -2.25, 18.27], [-12.42, 1.01, 7.03], [-1.77, 5.12, 9.81], [-12.42, 1.02, 12.71], [-1.83, 5.07, 15.5], [-12.52, 0.97, 18.25], [-14.19, 4.08, 7.03], [-3.55, 8.19, 9.81], [-14.19, 4.1, 12.71], [-3.6, 8.21, 15.46], [-14.34, 4.08, 18.13], [-3.55, 10.23, 7.03], [-5.32, 11.26, 9.81], [-3.55, 10.24, 12.71], [-5.29, 11.31, 15.46], [-3.44, 10.4, 18.12], [-12.12, 1.41, 30.94], [-2.81, 3.72, 31.09], [-2.81, 3.71, 27.78], [-12.13, 1.4, 27.76], [-12.11, 1.43, 24.51], [-2.79, 3.7, 24.54], [-2.67, 3.63, 21.43], [-12.02, 1.57, 21.16], [-13.89, 7.56, 30.94], [-4.58, 9.86, 31.09], [-4.58, 9.85, 27.78], [-13.9, 7.55, 27.76], [-13.92, 7.57, 24.5], [-4.6, 9.82, 24.53], [-4.6, 9.75, 21.4], [-13.97, 7.65, 20.73], [-8.13, -0.89, 30.94], [-11.24, -1.66, 31.09], [-11.24, -1.67, 27.78], [-8.14, -0.9, 27.76], [-8.16, -0.89, 24.5], [-11.26, -1.66, 24.53], [-11.4, -1.58, 21.4], [-8.25, -0.9, 20.73], [-5.91, 2.95, 30.94], [-9.02, 2.18, 31.09], [-9.02, 2.17, 27.78], [-5.92, 2.94, 27.76], [-5.88, 2.92, 24.5], [-9.0, 2.2, 24.53], [-8.93, 2.23, 21.4], [-5.79, 2.92, 20.79], [-9.9, 5.25, 30.94], [-13.01, 4.48, 31.09], [-13.01, 4.47, 27.78], [-9.91, 5.24, 27.76], [-9.9, 5.26, 24.5], [-13.0, 4.51, 24.53], [-12.98, 4.58, 21.39], [-9.82, 5.33, 20.81], [-7.69, 9.09, 30.94], [-10.79, 8.32, 31.09], [-10.79, 8.32, 27.78], [-7.69, 9.09, 27.76], [-7.7, 9.07, 24.5], [-10.81, 8.33, 24.52], [-10.87, 8.35, 21.4], [-7.72, 8.95, 20.82], [-1.92, 0.64, 30.94], [-5.03, -0.12, 31.09], [-5.03, -0.13, 27.78], [-1.93, 0.64, 27.76], [-1.94, 0.61, 24.51], [-5.05, -0.16, 24.53], [-5.09, -0.22, 21.39], [-2.01, 0.47, 21.18], [-3.69, 6.79, 30.94], [-6.8, 6.02, 31.09], [-6.8, 6.01, 27.78], [-3.7, 6.78, 27.76], [-3.67, 6.76, 24.5], [-6.79, 6.0, 24.55], [-6.7, 5.95, 21.45], [-3.63, 6.68, 20.79]], "largest_force_eV_per_A": 0.021}, "notes_on_the_results": {"warnings": ["LaSb has few states at its Fermi level, which its faces, strain or doping can therefore move, and it's calculated without spin–orbit coupling."]}, "run_times": ["structure search with the learned potential PET-MAD and D3 (139 atoms): 86 s on 16 vCPUs (Intel Xeon).", "r²SCAN+rVV10 relaxation of a slab in our DFT code, 3 runs (64 to 139 atoms): 119 to 973 s each on 16 vCPUs (AMD EPYC).", "r²SCAN+rVV10 single point of a slab in our DFT code (139 atoms): 406 s on 60 vCPUs (Intel Xeon).", "r²SCAN+rVV10 single point of a slab in our DFT code, 2 runs (64 to 75 atoms): 95 to 239 s each on 16 vCPUs (AMD EPYC)."]}